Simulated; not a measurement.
{"property": "XPS core-level shifts at a defect", "host": "wurtzite GaN", "formula": "GaN", "space_group": "P6_3mc", "defect": "Ca on a site of Ga next to an interstitial Ga", "symbol": "Ca_Ga–Ga_i(0)", "charge": 0, "series": ["Core-level shifts of Ca in wurtzite GaN", "Core-level shifts of the host's atoms around a guest on a site of Ga next to an interstitial Ga in wurtzite GaN"], "method": "Every value is calculated by DFT, and not measured, in the plane-wave PAW program VASP 6.6.1. The cell has 156 sites, on a lattice from r²SCAN in our DFT code, with one mean-value k-point, a cutoff of 410 eV, a finer grid for the density than usual and the PAW files Ca_sv, Ga_d_GW and N. The start is the lowest state of this charge in an earlier search of many sites, shapes and spins, in r²SCAN and HSE06. Its relaxation is in the meta-GGA r²SCAN, as a closed shell. That state's bonds, charges and core levels are used to choose at most three atoms, within 5.5 Å of the defect. On that structure, r²SCAN, the screened hybrid HSE06 and the GGA PBEsol give each one's binding energy as the difference of two total energies (ΔSCF), without and with a whole core hole. Its electron leaves the cell, the valence electrons relax, and the atoms and the other core electrons are held. The hole has no spin, and there is no spin–orbit coupling. Such an energy holds a constant of the PAW file, so only its shift is given, from a reference in the same supercell. Our own code aligns each cell with the perfect one by its far atoms' core levels, and takes out the potential of a charged defect's images, as Kumagai and Oba's point charges (Phys. Rev. B 89, 195205) in the crystal's calculated static permittivity. Bader charges are from critic2, with the smooth valence density summed in the whole density's basins, so they can differ from all-electron ones. The warm-ups start from neutral atoms' density, which in a charged cell draws a harmless warning from VASP's mixer (BRMIX).", "definitions": "A positive shift is to a higher binding energy. It's that between two peaks of one sample, with one Fermi level, in the limit of few defects. A defect that moves the Fermi level also moves all the peaks together, which isn't counted. A charged defect's own potential is counted, with no screening by free carriers or by a nearby defect of the other sign. The initial-state part is from the Kohn–Sham core level in the ground state, and the screening part is the rest, which is negative where the electrons screen the hole better than at the reference. The final state is the one that an SCF with a closed shell reached, and there are no satellites, widths or intensities. Few atoms lie beside a dilute defect, so a shift doesn't show that its peak could be seen. A small v is a vacancy.", "lab_check": "This method missed its lab check, whose mark was a mean miss of 25%. On 36 shifts of a host's atom with one or two known bonds changed, r²SCAN's mean miss was 0.63 eV, or 56% of the measured shifts' mean size (59% in HSE06 and 52% in PBEsol). Of the 34 that were measured at 0.3 eV or more, it gave 33 the right sign and 1 almost no shift, but it gave the smaller shift of Si–H in silicon the wrong sign. All are lines of O, C, Si, Ge or As, so no metal's line was checked, and none was measured at a lone defect in a bulk crystal. They are of the same bond at a surface, at an interface or in a film, where its strain, screening and charge differ. Our shift was too large in 13 of the 14 where our defect was charged (mostly O–H), and too small in 15 of the 22 where it was neutral. On 6 shifts between two forms of a guest, mostly in heavily doped or implanted samples, r²SCAN's mean miss was 2.55 eV (89%), with every sign right. Most of that miss is from two shifts in SiO₂ between forms of opposite charge, which it made about 2.5 times too large.", "known_error": "In our tests in r²SCAN, a cell about twice as large moved 35 shifts at 16 charged defects by a mean 0.02 eV (1.5% of their mean size) and at most 0.08, and 12 shifts at 6 neutral ones by a mean 0.04 eV (6%) and at most 0.15, at a deep defect in silicon. A cutoff of 600 eV with harder PAW files for the light elements moved 20 shifts by a mean 0.01 eV (0.7%). Like atoms' core levels in the perfect cells differ by up to 0.04 eV, and mostly by under 0.01, so a shift of under 0.1 eV means little. Searching 61 defects again, with three times the random moves, found a lower state at 7 of their 183 stable charges (4%).", "lines": [{"line": "Ca 2p", "atom": "Ca1", "which": "the defect's own Ca", "neighbours_in_r²SCAN": "4 N at 2.21 to 2.26 Å", "Bader_charge_in_r²SCAN_e": 1.44, "against": "the line of Ca_Ga(-1) in the same crystal", "shift_eV": {"r²SCAN": 0.71, "HSE06": 0.73, "PBEsol": 0.68}, "agreement_between_methods": "The three methods agree on the sign. They span 0.05 eV, or 7% of their mean size.", "parts_in_r²SCAN_eV": {"initial_state": 0.75, "screening": -0.04}, "alignment_and_images_included_in_r²SCAN_eV": 0.43, "reference_sites_in_r²SCAN": [{"neighbours": "4 N at 2.22 to 2.24 Å", "Bader_charge_e": 1.43}]}, {"line": "Ga 2p", "atom": "Ga2", "which": "part of the defect itself, on no site of Ga's own or sharing one", "neighbours_in_r²SCAN": "3 N at 1.90 to 2.17 Å and 5 Ga at 2.21 to 2.68 Å", "Bader_charge_in_r²SCAN_e": 0.83, "against": "the line of Ga in the perfect crystal", "shift_eV": {"r²SCAN": 0.0, "HSE06": 0.0, "PBEsol": 0.0}, "agreement_between_methods": "The three methods agree that it's within 0.1 eV of zero. They span 0.00 eV.", "parts_in_r²SCAN_eV": {"initial_state": 0.52, "screening": -0.52}, "alignment_and_images_included_in_r²SCAN_eV": 0.11, "reference_sites_in_r²SCAN": [{"neighbours": "4 N at 1.95 Å", "Bader_charge_e": 1.61}]}, {"line": "N 1s", "atom": "N7", "which": "the N whose bonds the defect changes most, or one of several such, which is on or near a site of its own, 2.2 Å from the nearest part of the defect", "neighbours_in_r²SCAN": "3 Ga at 1.89 Å and 1 Ca at 2.21 Å", "Bader_charge_in_r²SCAN_e": -1.67, "against": "the line of N in the perfect crystal", "shift_eV": {"r²SCAN": -0.92, "HSE06": -0.94, "PBEsol": -0.89}, "agreement_between_methods": "The three methods agree on the sign. They span 0.05 eV, or 5% of their mean size.", "parts_in_r²SCAN_eV": {"initial_state": -1.04, "screening": 0.12}, "alignment_and_images_included_in_r²SCAN_eV": 0.11, "reference_sites_in_r²SCAN": [{"neighbours": "4 Ga at 1.95 Å", "Bader_charge_e": -1.61}]}], "structure_in_r²SCAN": {"shape": "One Ca lies on a 4-fold site of Ga, with 4 N at 2.21 to 2.26 Å. One Ga lies between the sites, with 3 N at 1.90 to 2.17 Å and 5 Ga at 2.21 to 2.68 Å. Those two atoms are 4.19 Å apart. Of the host's other atoms, these have drawn apart: Ga–N from 1.95 to 3.31 Å.", "largest_force_eV_per_Å": 0.02, "triplet_above_the_closed_shell_at_this_structure_and_k_point_eV": 1.91, "nearest_and_most_shifted_atoms": {"columns": "atom, x, y and z (Å from the defect's middle), Bader charge (e), and initial-state shift (eV; Ca 2p, Ga 2p and N 1s) from its own site in the perfect crystal, or for one of the defect's own atoms from its reference", "rows": ["Ca1 1.851 0.783 0.586 +1.44 +0.75", "Ga2 -1.850 -0.782 -0.585 +0.83 +0.52", "N3 -2.891 -0.137 0.870 -1.65 -0.46", "N4 -0.073 -0.214 -0.065 -1.67 +0.14", "N5 -1.401 -2.819 0.023 -1.64 +0.68", "Ga6 -2.889 -0.162 -2.436 +1.28 +0.22", "N7 3.709 -0.234 -0.049 -1.67 -1.04", "N8 1.874 2.906 -0.046 -1.67 -1.02", "N9 1.903 0.807 2.829 -1.67 -0.92", "Ga10 -3.080 -2.130 0.985 +1.56 +0.68", "Ga11 -1.277 1.021 0.973 +1.56 +0.54", "Ga12 -1.353 -2.897 -2.054 +1.59 +0.39", "Ga13 0.276 -0.074 -2.059 +1.59 +0.33", "Ga14 0.276 -1.993 0.721 +1.59 +0.46", "N15 -2.953 -2.109 -2.833 -1.61 -0.36", "N16 -1.236 0.906 -2.778 -1.61 -0.21"]}, "references": {"Ca_Ga(-1)": "One Ca lies on a 4-fold site of Ga, with 4 N at 2.22 to 2.24 Å."}, "primitive_cell_Å": ["3.1839 0.0000 0.0000", "-1.5920 2.7574 0.0000", "0.0000 0.0000 5.1846"], "supercell_matrix": [[3, -1, 1], [-2, -3, 2], [1, -2, -2]], "nearest_image_Å": 12.6}, "run_times": ["r²SCAN relaxation in VASP, with core levels and a triplet's single point, 2 runs (156 to 157 atoms): 1,122 to 1,838 s each on 16 vCPUs (AMD EPYC, Intel Xeon).", "r²SCAN relaxation of the perfect cell in VASP, with core levels (156 atoms): 701 s on 16 vCPUs (AMD EPYC).", "r²SCAN single point in VASP, and its Bader charges in critic2, 3 runs (156 to 157 atoms): 464 to 761 s each on 16 vCPUs (AMD EPYC, Intel Xeon).", "r²SCAN single points without a core hole and with each, in VASP, from a semilocal warm-up, 4 runs (156 to 157 atoms): 970 to 2,646 s each on 16 vCPUs (AMD EPYC).", "HSE06 single point without a core hole, in VASP, from a semilocal warm-up, 3 runs (156 to 157 atoms): 2,531 to 3,015 s each on 16 vCPUs (AMD EPYC).", "HSE06 single point with a core hole, in VASP, from a semilocal warm-up, 6 runs (156 to 157 atoms): 1,786 to 3,073 s each on 16 vCPUs (AMD EPYC, Intel Xeon).", "PBEsol single points without a core hole and with each, in VASP, from a semilocal warm-up, 4 runs (156 to 157 atoms): 424 to 1,543 s each on 16 vCPUs (AMD EPYC).", "PBEsol single point without a core hole, in VASP, from a semilocal warm-up (156 atoms): 181 s on 16 vCPUs (Intel Xeon)."]}